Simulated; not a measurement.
{"formula": "Al2SbAs", "space_group": "P-4m2", "property": "a dopant's or impurity's charge states, levels and formation energy", "of": {"defect": "Ba on Al's site"}, "series": ["Guests on Al's site in Al2SbAs (P-4m2)", "Ba on Al's site in different crystals"], "results": {"r²SCAN+rVV10": {"method": {"name": "r²SCAN+rVV10 supercell at one k-point, searched from several starting structures in PBEsol, corrected for its size, and set against HSE06's band edges, with the energies of the states that are stable or nearly so from a larger supercell of 96 atoms at four k-points", "program": "VASP 6.6.1 for the supercells and the alignment of the band edges, and our DFT code for the host's permittivities, gap in HSE06 and competing phases, with our own scripts for the search, the relaxations and the size correction", "known_error": "As it's run here, 23 levels of single acceptors were 0.20 eV from measured ones on average, or 48% of their mean depth, and mostly too deep. It gave no value for 1 more, which may be the harder ones. The tests of the method as it's run here weren't blind: the calculation, and our rules for which values count, were refined after results on those cases had been seen, though nothing was fitted to them. With earlier builds and no larger supercell, a blind test missed our pass mark on 15 acceptors, whose depths were 0.20 eV from measured ones on average (75% of the mean depth), and mostly too large. Formation energies were checked only for 8 interstitial 3d metals in Si, and were 0.43 eV (16%) from measured ones on average, and mostly too low.", "formation_energies": "They are VASP's, all shifted by under 0.01 eV, which is our DFT code's difference from it on single points at a charge of 0, each with its own elements. That is because VASP's PAW files here are lighter."}, "values": {"host_band_gap_in_HSE06_eV": 1.33, "stable_charges": [1, 0, -1], "transition_levels": [{"charges": "+1/0", "above_valence_band_eV": 0.2, "below_conduction_band_eV": 1.13}, {"charges": "0/-1", "above_valence_band_eV": 0.67, "below_conduction_band_eV": 0.66}], "formation_energy_with_fermi_level_at_valence_band_top_eV": {"+1": 2.96, "0": 3.16, "-1": 3.83}, "formation_energy_with_fermi_level_in_mid_gap_eV": 3.16, "growth_for_these_energies": {"favours_the_defect": "most", "chemical_potentials_from_elements_at_0_K_eV": {"Ba": -2.43, "Al": -0.35}, "in_equilibrium_with": ["the phases into which the crystal would decompose, in its place", "solid AlSb from the Materials Project", "solid BaSb₂ from the Materials Project", "solid Ba₇Al₄Sb₉ from the Materials Project"]}, "unpaired_electrons": {"+1": 0, "0": 1, "-1": 0}, "capture_of_a_carrier": {"check_of_the_relaxation_energy": {"method": "r²SCAN+rVV10 in VASP, on its own structures, corrected for each cell's size", "in_the_first_supercell_at_one_k_point_eV": 0.18, "in_96_atoms_with_four_k_points_eV": 0.12, "note": "If the defect's level is nearly degenerate, those four can hide a real Jahn–Teller distortion, and that cell's value may itself be too low."}, "doubt": "In r²SCAN+rVV10 a larger supercell with four k-points makes the relaxation energy 33% lower. If the defect's level is nearly degenerate, those four can hide a real Jahn–Teller distortion, and that cell's value may itself be too low. Neither cell's value is known to be right. This capture's own is the first cell's, so it and the distance, Huang–Rhys factor, barrier and emission that go with it can't be trusted. The zero-phonon line doesn't depend on it.", "charge_before": -1, "captures": "hole", "zero_phonon_line_eV": 0.67, "relaxation_energy_eV": 0.18, "mean_phonon_energy_meV": 18, "huang_rhys_factor": null, "classical_barrier_to_nonradiative_capture_eV": null, "emission_peak_if_radiative_eV": null, "emission_width_at_300_K_eV": null}}, "bader_charges": {"method": "Bader's partition of r²SCAN+rVV10's density in our DFT code, on VASP's structures and spins, in units of e. They are usually much smaller than formal charges.", "by_the_cell's_charge": {"+1": {"guest": 1.29, "atom_that_it_replaces": 1.99, "nearest_neighbours": [{"element": "Al", "count": 4, "mean_charge": 1.95, "in_the_perfect_crystal": 1.98}, {"element": "Sb", "count": 2, "mean_charge": -1.51, "in_the_perfect_crystal": -1.91}, {"element": "As", "count": 2, "mean_charge": -1.98, "in_the_perfect_crystal": -2.06}]}, "0": {"guest": 1.28, "atom_that_it_replaces": 1.99, "nearest_neighbours": [{"element": "Al", "count": 2, "mean_charge": 1.95, "in_the_perfect_crystal": 1.99}, {"element": "Sb", "count": 2, "mean_charge": -1.65, "in_the_perfect_crystal": -1.91}, {"element": "As", "count": 2, "mean_charge": -2.01, "in_the_perfect_crystal": -2.06}]}, "−1": {"guest": 1.27, "atom_that_it_replaces": 1.99, "nearest_neighbours": [{"element": "Al", "count": 2, "mean_charge": 1.93, "in_the_perfect_crystal": 1.98}, {"element": "Sb", "count": 2, "mean_charge": -1.84, "in_the_perfect_crystal": -1.91}, {"element": "As", "count": 2, "mean_charge": -2.0, "in_the_perfect_crystal": -2.06}]}}}, "second_code": {"method": "Our DFT code repeated the stable states in r²SCAN+rVV10 as single points on VASP's structures and spins, with its own PAW files and its own energies of the elements. It then searched each for a lower electronic state, with the spin free and the atoms held. The structures, the band edges, any change in a larger supercell and any hydrogen-like estimate are taken from the first calculation, so those aren't checked.", "levels_above_valence_band": {"(+1/0)": {"VASP_eV": 0.2, "dft_eV": 0.2, "difference_as_percent_of_the_gap": -0.5}, "(0/−1)": {"VASP_eV": 0.67, "dft_eV": 0.67, "difference_as_percent_of_the_gap": 0.0}}, "formation_energy_from_the_elements_in_mid_gap": {"VASP_eV": 1.08, "dft_eV": 1.08, "difference_as_percent": 0.0}, "search_by_charge": {"+1": "It found no state more than 0.05 eV lower.", "0": "It found no state more than 0.05 eV lower.", "−1": "It found no state more than 0.05 eV lower."}}, "g0w0": {"method": "Our DFT code ran G₀W₀ from r²SCAN, without spin–orbit coupling, on the host's own cell, with a k-mesh of 4×4×3, and on the defect's closed shells, with the supercell's 48 sites and one k-point. A closed shell's quasiparticle gives the level with the atoms held, and our own code corrects that for the cell's size, taking its charge as a point. VASP's energy of the relaxation that follows is added where an electron leaves, and subtracted where one arrives. A level that takes several electrons at once is the mean of its steps. These levels weren't converged in the cell's size or checked against measurements, and a d or f level can depend strongly on the functional from which G₀W₀ starts.", "host's_gap_eV": 1.6, "levels": {"(+1/0)": {"r²SCAN+rVV10's_level_as_percent_of_HSE06's_gap": 15, "G₀W₀'s_level_above_its_valence_band_eV": 0.25, "as_percent_of_its_gap": 16, "steps": [{"from_charge": 1, "to_charge": 0, "G₀W₀'s_level_with_the_atoms_held_eV": 1.05, "r²SCAN+rVV10's_relaxation_energy_eV": 0.48, "change_in_a_larger_supercell_eV": -0.32}]}, "(0/−1)": {"r²SCAN+rVV10's_level_as_percent_of_HSE06's_gap": 50, "doubt": "Our DFT code warned of this quasiparticle, or it mixes several of r²SCAN's orbitals.", "G₀W₀'s_level_above_its_valence_band_eV": 0.7, "as_percent_of_its_gap": 44, "steps": [{"from_charge": -1, "to_charge": 0, "G₀W₀'s_level_with_the_atoms_held_eV": 0.54, "r²SCAN+rVV10's_relaxation_energy_eV": 0.18, "change_in_a_larger_supercell_eV": -0.02}]}}}}, "HSE06": {"method": {"name": "HSE06 supercell at one k-point, with the atoms relaxed from where r²SCAN+rVV10 left them after a search in PBEsol, and from its own state with a further hole, and corrected for its size, with r²SCAN+rVV10's changes of energy in a larger supercell of 96 atoms at four k-points", "program": "Our DFT code, after the semilocal runs in VASP 6.6.1, with our own scripts for the search, the relaxations and the size correction", "known_error": "As it's run here, 22 levels of single acceptors were 0.12 eV from measured ones on average, or 29% of their mean depth. It gave no value for 2 more, which may be the harder ones. The tests of the method as it's run here weren't blind: the calculation, and our rules for which values count, were refined after results on those cases had been seen, though nothing was fitted to them."}, "values": {"host_band_gap_eV": 1.34, "stable_charges": [1, 0, -1], "transition_levels": [{"charges": "+1/0", "above_valence_band_eV": 0.1, "below_conduction_band_eV": 1.24}, {"charges": "0/-1", "above_valence_band_eV": 0.57, "below_conduction_band_eV": 0.77}], "capture_of_a_carrier": {"check_of_the_relaxation_energy": {"method": "r²SCAN+rVV10 in VASP, on its own structures, corrected for each cell's size", "in_the_first_supercell_at_one_k_point_eV": 0.31, "in_96_atoms_with_four_k_points_eV": 0.3}, "charge_before": 0, "captures": "electron", "zero_phonon_line_eV": 0.77, "relaxation_energy_eV": 0.32, "mean_phonon_energy_meV": 22, "huang_rhys_factor": null, "classical_barrier_to_nonradiative_capture_eV": 0.16, "emission_peak_if_radiative_eV": 0.45, "emission_width_at_300_K_eV": 0.31}}}, "DD-RSH-CAM": {"method": {"name": "DD-RSH-CAM supercell at one k-point, with the atoms relaxed from where r²SCAN+rVV10 left them after a search in PBEsol, and from its own state with a further hole, and corrected for its size, with r²SCAN+rVV10's changes of energy in a larger supercell of 96 atoms at four k-points", "program": "Our DFT code, after the semilocal runs in VASP 6.6.1, with our own scripts for the search, the relaxations and the size correction", "known_error": "As it's run here, 20 levels of single acceptors were 0.53 eV from measured ones on average, or 122% of their mean depth, and mostly too deep. We count that as a miss. It gave no value for 4 more, which may be the harder ones. The tests of the method as it's run here weren't blind: the calculation, and our rules for which values count, were refined after results on those cases had been seen, though nothing was fitted to them."}, "values": {"host_band_gap_eV": 1.42, "stable_charges": [1, 0, -1], "transition_levels": [{"charges": "+1/0", "above_valence_band_eV": 0.2, "below_conduction_band_eV": 1.22}, {"charges": "0/-1", "above_valence_band_eV": 0.62, "below_conduction_band_eV": 0.8}], "capture_of_a_carrier": {"check_of_the_relaxation_energy": {"method": "r²SCAN+rVV10 in VASP, on its own structures, corrected for each cell's size", "in_the_first_supercell_at_one_k_point_eV": 0.31, "in_96_atoms_with_four_k_points_eV": 0.3}, "charge_before": 0, "captures": "electron", "zero_phonon_line_eV": 0.8, "relaxation_energy_eV": 0.31, "mean_phonon_energy_meV": 21, "huang_rhys_factor": null, "classical_barrier_to_nonradiative_capture_eV": 0.19, "emission_peak_if_radiative_eV": 0.49, "emission_width_at_300_K_eV": 0.31}}}}, "agreement": "The functionals r²SCAN+rVV10, HSE06 and DD-RSH-CAM agree that this defect can turn positive (a donor level) or negative (an acceptor level), and that it is stable at a charge of +1, 0 and −1. A level counts here however deep it is, and needn't dope the crystal. Of the levels that can be compared, (+1/0) differs most: r²SCAN+rVV10, HSE06 and DD-RSH-CAM put it 15%, 7% and 14% of the way up their gaps, and differ by 8% of the gap. These results aren't independent: the hybrids start from r²SCAN+rVV10's structures and spins, from each other's, or from their own with a further hole, and try no other charge, and r²SCAN+rVV10 takes HSE06's band edges.", "formation_energy_from_the_elements_in_mid_gap": {"about": "The guest comes from its element at 0 K, and any atom that it replaces returns to its own, so no compound limits their chemical potentials. The Fermi level is in the middle of HSE06's gap, and each method has its own lowest charge there. The elements have r²SCAN's structures and magnetic orders in each method, but for weak moments and moves worth under 0.05 eV, and any change that r²SCAN found in a larger supercell is added in each, unless the notes on HSE06 say otherwise. Unless it's noted otherwise, the r²SCAN and rev-vdW-DF2 values are VASP's, shifted by our DFT code's difference from it on single points in r²SCAN. The HSE06 value comes from the same code and supercells as its levels, with no dispersion forces. The rev-vdW-DF2 value comes from single points in VASP on r²SCAN's structures and spins, at each charge within 0.5 eV of the lowest in r²SCAN. HSE06's and rev-vdW-DF2's formation energies haven't been checked against measurements. The charge in mid-gap is 0 in r²SCAN+rVV10, −1 in HSE06, −1 in rev-vdW-DF2.", "r²SCAN+rVV10": {"program": "VASP, shifted towards our DFT code", "charge": 0, "energy_eV": 1.08}, "HSE06": {"program": "our DFT code", "charge": -1, "energy_eV": 1.31, "by_charge_with_fermi_level_at_valence_band_top_eV": {"+1": 1.31, "0": 1.41, "−1": 1.98}}, "rev-vdW-DF2": {"program": "VASP, shifted towards our DFT code", "charge": -1, "energy_eV": 1.16}, "agreement": {"on_the_sign": "they agree", "spread_eV": 0.23, "spread_as_percent_of_the_mean_size": 19}}, "explaining_quantities": {"about": "These are for the first supercell, and the charges that came out stable, except those whose energy is only an estimate. Each functional relaxes from the last one's structure, and stops once it's predicted to gain under 8 meV more (16 in r²SCAN, after its first step), so distances may be a few hundredths of an Å off its own minimum, or still the last one's. One k-point can split bonds that should be equal, by as much as 6% for a soft centre in a narrow gap, and so a splitting of that size doesn't show a real distortion. A guest's move off its site may be false too. Orbitals are Kohn–Sham ones at the supercell's one k-point, which misses the band edges, and count from that functional's own valence-band top with no correction for the cell's charge, so they aren't transition levels. The nearest atoms needn't all be bonded.", "host_band_edges_on_r²SCAN+rVV10's_structure_with_the_mean_potentials_aligned": {"r²SCAN+rVV10": {"valence_band_top_eV": 0.0, "conduction_band_bottom_eV": 1.02}, "HSE06": {"valence_band_top_eV": -0.25, "conduction_band_bottom_eV": 1.08}}, "host_static_permittivity_in_r²SCAN_principal_values": [11.1, 11.1, 11.2], "r²SCAN+rVV10": {"moments_and_shares": "within VASP's atomic spheres", "nearest_atoms_of_the_replaced_atom_Å": {"As": [2.49, 2.5], "Sb": [2.63, 2.63]}, "by_charge": {"+1": {"nearest_atoms_Å": {"Sb": [3.09, 3.1], "As": [3.2, 3.23, 3.84, 3.85], "Al": [3.75, 3.75, 3.75, 3.76]}, "guest_off_its_site_Å": 1.15, "largest_move_of_a_host_atom_Å": 0.97, "the_cell's_moment_μB": 0, "highest_filled_orbital": {"eV": -0.3, "percent_on_the_guest": 2}, "lowest_empty_orbital": {"eV": 0.82, "percent_on_the_guest": 7}}, "0": {"nearest_atoms_Å": {"As": [3.01, 3.05], "Sb": [3.19, 3.27], "Al": [3.56, 3.61]}, "guest_off_its_site_Å": 0.78, "largest_move_of_a_host_atom_Å": 0.92, "the_cell's_moment_μB": 1, "moment_on_the_guest_μB": 0.03, "highest_filled_orbital": {"eV": 0.06, "percent_on_the_guest": 6}, "lowest_empty_orbital": {"eV": 0.55, "percent_on_the_guest": 7}}, "-1": {"nearest_atoms_Å": {"As": [3.02, 3.07], "Sb": [3.23, 3.24], "Al": [3.57, 3.59]}, "guest_off_its_site_Å": 0.92, "largest_move_of_a_host_atom_Å": 1.34, "the_cell's_moment_μB": 0, "highest_filled_orbital": {"eV": 0.21, "percent_on_the_guest": 5}, "lowest_empty_orbital": {"eV": 1.51, "percent_on_the_guest": 4}}}}, "HSE06": {"moments_and_shares": "Hirshfeld's and Voronoi's, in our DFT code", "nearest_atoms_of_the_replaced_atom_Å": {"As": [2.5, 2.5], "Sb": [2.62, 2.62]}, "by_charge": {"+1": {"nearest_atoms_Å": {"Sb": [3.13, 3.14], "As": [3.17, 3.21, 3.87, 3.87], "Al": [3.76, 3.77, 3.77, 3.78]}, "guest_off_its_site_Å": 1.1, "largest_move_of_a_host_atom_Å": 1.0, "the_cell's_moment_μB": 0, "highest_filled_orbital": {"eV": -0.25, "percent_on_the_guest": 9}, "lowest_empty_orbital": {"eV": 1.09, "percent_on_the_guest": 7}}, "0": {"nearest_atoms_Å": {"As": [3.01, 3.07], "Sb": [3.22, 3.28], "Al": [3.56, 3.61]}, "guest_off_its_site_Å": 0.8, "largest_move_of_a_host_atom_Å": 0.92, "the_cell's_moment_μB": 1, "moment_on_the_guest_μB": 0.08, "highest_filled_orbital": {"eV": 0.03, "percent_on_the_guest": 6}, "lowest_empty_orbital": {"eV": 0.87, "percent_on_the_guest": 7}}, "-1": {"nearest_atoms_Å": {"As": [3.01, 3.07], "Sb": [3.19, 3.21], "Al": [3.57, 3.6]}, "guest_off_its_site_Å": 0.89, "largest_move_of_a_host_atom_Å": 1.31, "the_cell's_moment_μB": 0, "highest_filled_orbital": {"eV": 0.15, "percent_on_the_guest": 4}, "lowest_empty_orbital": {"eV": 1.85, "percent_on_the_guest": 4}}}}, "DD-RSH-CAM": {"moments_and_shares": "Hirshfeld's and Voronoi's, in our DFT code", "nearest_atoms_of_the_replaced_atom_Å": {"As": [2.5, 2.5], "Sb": [2.62, 2.62]}, "by_charge": {"+1": {"nearest_atoms_Å": {"Sb": [3.13, 3.14], "As": [3.17, 3.21, 3.85, 3.85], "Al": [3.74, 3.75, 3.75, 3.76]}, "guest_off_its_site_Å": 1.12, "largest_move_of_a_host_atom_Å": 1.0, "the_cell's_moment_μB": 0, "highest_filled_orbital": {"eV": -0.27, "percent_on_the_guest": 8}, "lowest_empty_orbital": {"eV": 1.22, "percent_on_the_guest": 7}}, "0": {"nearest_atoms_Å": {"As": [3.02, 3.07], "Sb": [3.21, 3.28], "Al": [3.55, 3.59]}, "guest_off_its_site_Å": 0.82, "largest_move_of_a_host_atom_Å": 0.93, "the_cell's_moment_μB": 1, "moment_on_the_guest_μB": 0.08, "highest_filled_orbital": {"eV": 0.04, "percent_on_the_guest": 5}, "lowest_empty_orbital": {"eV": 0.97, "percent_on_the_guest": 7}}, "-1": {"nearest_atoms_Å": {"As": [3.01, 3.07], "Sb": [3.19, 3.2], "Al": [3.56, 3.59]}, "guest_off_its_site_Å": 0.9, "largest_move_of_a_host_atom_Å": 1.32, "the_cell's_moment_μB": 0, "highest_filled_orbital": {"eV": 0.15, "percent_on_the_guest": 5}, "lowest_empty_orbital": {"eV": 1.91, "percent_on_the_guest": 4}}}}}, "structure": {"host": {"relaxed_in": "r²SCAN+rVV10", "relaxed_by": "our DFT code", "cell": {"a": 4.179, "c": 5.918}, "sites": [["Al", "2g", 0, 0.5, 0.2691], ["Sb", "1a", 0, 0, 0], ["As", "1c", 0.5, 0.5, 0.5]], "starting_structure": "an ordered model of a disordered alloy, made by putting other elements into a structure from the Materials Project or the Crystallography Open Database and relaxing it with the learned potential PET-OMat"}, "defect_in_r²SCAN+rVV10": {"supercell_vectors_Å": [[-4.179, -8.358, -5.918], [4.179, -8.358, 5.918], [-8.358, 4.179, 5.918]], "the_16_nearest_atoms_from_the_guest_by_charge_Å": {"+1": [["Sb", -0.02, -2.99, -0.79], ["Sb", -0.03, 3.0, -0.79], ["As", 2.04, -0.03, 2.46], ["As", -2.11, -0.01, 2.45], ["Al", 2.14, -2.24, -2.12], ["Al", -2.21, 2.23, -2.05], ["Al", 2.13, 2.24, -2.13], ["Al", -2.19, -2.23, -2.09], ["As", 1.96, 0.0, -3.3], ["As", -2.07, 0.01, -3.25], ["Al", 4.14, -0.01, 1.23], ["Al", -4.16, -0.04, 1.17], ["Al", -0.12, -4.32, 1.38], ["Al", -0.15, 4.32, 1.38], ["Sb", 4.1, 2.07, -0.41], ["Sb", 4.14, -2.06, -0.44]], "0": [["As", 2.44, 0.66, 1.62], ["As", -2.73, 0.67, 1.16], ["Sb", -0.44, -2.08, -2.37], ["Sb", -0.39, 2.58, -1.98], ["Al", 1.89, -1.48, 2.63], ["Al", -0.31, -3.59, -0.18], ["Al", -2.56, -1.39, 2.47], ["Al", 3.98, 0.67, -0.21], ["As", 1.77, -3.46, 1.12], ["Al", 1.76, 2.78, 2.55], ["Sb", -0.38, -1.43, 3.98], ["Al", 1.79, -1.48, -3.59], ["Sb", 3.73, -1.41, -1.79], ["As", -2.43, -3.5, 1.09], ["Al", -2.6, 2.72, 2.46], ["Al", -0.43, 4.58, -0.31]], "-1": [["As", -2.95, 0.05, 0.64], ["As", 2.77, 0.05, 1.32], ["Sb", -0.43, -2.01, -2.49], ["Sb", -0.4, 2.06, -2.46], ["Al", 1.93, -2.14, 2.11], ["Al", 1.89, 2.21, 2.1], ["Al", -2.61, -2.03, 1.9], ["Al", -2.66, 2.12, 1.9], ["Sb", -0.4, -2.02, 3.41], ["Sb", -0.42, 2.11, 3.39], ["Al", 3.98, 0.07, -0.76], ["Al", -0.27, -3.99, -0.78], ["Al", -0.4, 4.06, -0.79], ["As", 1.67, 4.14, 0.59], ["As", 1.78, -4.1, 0.62], ["As", -2.41, -4.11, 0.51]]}}}, "notes": {"on all the methods": ["Charges from +1 to −1 were calculated, in a supercell of 48 atoms whose images lie 11.1 Å apart. There, at one mean-value k-point, away from Γ, VASP relaxed 54 defect structures with PBEsol, and then, with r²SCAN+rVV10, the best at each charge that the defect held. A relaxation stops, often at its first step in the second functional, once it is predicted to gain under 4 meV more in the first or 8 meV in the second (16 after its first step), and that gain is counted. One that runs out of steps may have up to 50 meV left. The size correction (after Kumagai and Oba) uses a static permittivity of 11.1 to 11.2 by axis. Of the structures in PBEsol, 36 began from random distortions, at charges of +1, 0 and −1. Where PBEsol left other forms near the best there, the lowest few were relaxed in r²SCAN+rVV10 too. Last, three in PBEsol began from the best structure of a nearby charge. That stage, with its finds carried to nearby charges, lowered the first supercell's own state by 0.18 eV at 0. Since the first supercell's size can decide between close structures, six more of them, at charges of +1, 0 and −1, were relaxed in r²SCAN+rVV10 in a larger one too. No clearly lower state came of that.", "This Ba has no valence electron left to give once the defect's charge is −1, so at +1 the further holes are on the host's atoms.", "Only the nearest neighbours are listed, so longer bonds may be left out.", "Every value leaves out spin–orbit coupling, which in r²SCAN+rVV10 narrows the host's gap by 0.17 eV (17%).", "The host was relaxed with its symmetry kept. On a coarser k-mesh that both codes took, VASP's gap with the supercell's PAW files differs from our DFT code's in HSE06 by +0.025 eV (+1.9%), and in DD-RSH-CAM by +0.101 eV (+7.2%). The conduction-band bottom is set by our DFT code's gap, so depths below it from VASP's cells would change by as much against VASP's own.", "DD-RSH-CAM's share of exact exchange comes from the electronic permittivity in r²SCAN, and wasn't made self-consistent. Fitted to the screening in the random-phase approximation on r²SCAN's bands, its inverse range is 1.17 Å⁻¹.", "The search can still miss a lower structure. In 91 settled defects of a random sample, twelve further random starting structures at each charge that they held lowered the least energy at some Fermi level by over 0.1 eV in 11, in r²SCAN's first supercell. The median of those falls was 0.4 eV (17% of the gap), and the largest 1.9 eV. Counting unstable charges too, 27 of 424 states fell by over 0.1 eV. This record's values include no such further random structures.", "At a charge of 0, the stage with random starts replaced the search's earlier state, for a gain of under 0.5 eV. That earlier state may not have gone on to any larger supercell or hybrid, where it could be the lower. ", "To scale any error here, 0.1 eV is 7.5% of this crystal's gap in HSE06. The tests and other runs of ours that the methods' notes cite mostly used earlier builds of the programs."], "on r²SCAN+rVV10": ["Aligned by the mean electrostatic potential, HSE06's valence-band top lies 0.25 eV below r²SCAN+rVV10's, and its conduction-band bottom 0.06 eV above r²SCAN+rVV10's, whose gap is 1.02 eV with the supercell's settings. Unless it is said below, a deep level stays put while those edges move, so its depth changes by that edge's shift.", "With r²SCAN+rVV10, VASP also relaxed the states that are stable or nearly so in a larger supercell, of 96 atoms whose images lie 14.5 Å apart, and corrected them likewise. That changed their energies by +0.47 eV at +1, +0.15 eV at 0, +0.33 eV at 0 with the hole trapped and +0.13 eV at −1. In that cell they and the perfect crystal were last relaxed with four k-points in place of one, which by itself changed their energies by up to 0.12 eV, except that a state with a trapped or a widely spread carrier kept one, and takes that change from a state without it. The results include those changes, while the structures and the relaxation that follows a capture are the first cell's. Any other charge takes the change of the nearest one that was repeated without a trapped carrier. Counting from the valence-band top, the first cell alone gave (+1/0) at 0.52 eV; (0/−1) at 0.69 eV. A still larger cell might move (+1/0) and the formation energy by up to as much again, either way.", "At a charge of −1, it has 2 As at 3.02 to 3.07 Å, 2 Sb at 3.23 Å and 2 Al at 3.58 Å, where Al had 2 As at 2.50 Å and 2 Sb at 2.63 Å, and lies 0.9 Å off the site, and one As atom has moved 1.3 Å away from the defect's site. At a charge of 0, with one unpaired electron and 52% of the atoms' spin on one Sb, it has 2 As at 3.01 to 3.05 Å, 2 Sb at 3.19 to 3.27 Å and 2 Al at 3.56 to 3.61 Å, where Al had 2 As at 2.50 Å and 2 Sb at 2.63 Å, and lies 0.8 Å off the site, and one As atom has moved 0.9 Å away from the defect's site. At a charge of +1, it has 2 Sb at 3.10 Å, 2 As at 3.20 to 3.23 Å and 4 Al at 3.75 Å, where Al had 2 As at 2.50 Å and 2 Sb at 2.63 Å, and lies 1.1 Å off the site, and 2 Sb atoms have moved 1.0 Å away from the defect's site.", "These energies put the crystal 37 meV per atom above its competing phases of other formulas, so it is taken as level with them, which narrows the chemical potentials' range or fixes them.", "At a charge of −1 the defect can capture a hole from the valence-band top, which frees 0.67 eV. The atoms then move, by 13.2 amu^½ Å in mass-weighted distance, and give 0.18 eV to phonons. Of that relaxation, 0.02 eV is the correction for the cell's size, mostly for the ions' polarisation beyond it. The motion and its forces are only those within the cell. By the forces that set off that motion, the phonons' mean energy is 18 meV. Any error in HSE06's gap passes into these energies. In our tests of an earlier version of this method in GaN, emission peaks were 0.15 to 0.9 eV too low, or 4 to 26% of its gap. In r²SCAN+rVV10 a larger supercell with four k-points makes the relaxation energy 33% lower. If the defect's level is nearly degenerate, those four can hide a real Jahn–Teller distortion, and that cell's value may itself be too low. Neither cell's value is known to be right. This capture's own is the first cell's, so it and the distance, Huang–Rhys factor, barrier and emission that go with it can't be trusted. The zero-phonon line doesn't depend on it.", "The supercell's shape and volume were held, and the strain around this Ba reaches its images, so the formation energies may be too high or too low.", "The level (+1/0) lies inside r²SCAN's own valence band, and would leave the gap if it moved with that edge to HSE06's.", "The chemical potentials rest on energies at 0 K in r²SCAN+rVV10, by our DFT code, of the elements, the host and any competing phases, each relaxed within its symmetry and searched for lower magnetic states in small cells. Those phases were picked from lists of known and predicted crystals by earlier calculations and learned potentials' estimates, so one may have been missed. Unmeasured cells that seem to be only the host with a little of the guest weren't counted."], "on HSE06": ["Our DFT code then relaxed the perfect cell and five of the defect's structures in HSE06, on the same lattice but without dispersion forces. The perfect cell's atoms moved by up to 0.01 Å, which gained 0.01 eV, and the defect's structures were given the same moves beforehand. The valence-band top and the gap of 1.34 eV are HSE06's by our DFT code for the crystal's own cell, whose atoms were relaxed likewise, but on a k-mesh and with its symmetry kept. That widened the gap by 0.01 eV.", "At each structure's end our DFT code searched for a lower electronic state, with the net spin free. The atoms were held in that search, so it can miss a state that is lower only once they have moved. For the states that count it found none more than 0.03 eV lower.", "At a charge of +1 the defect was also relaxed from this hybrid's state at a charge of 0, with a further hole put on another Sb nearby, which gave no clearly lower state with that hole trapped.", "With r²SCAN+rVV10, VASP also relaxed the states that are stable or nearly so in a larger supercell, of 96 atoms whose images lie 14.5 Å apart, and corrected them likewise. That changed their energies by +0.47 eV at +1, +0.15 eV at 0 and +0.13 eV at −1. In that cell they and the perfect crystal were last relaxed with four k-points in place of one, which by itself changed their energies by up to 0.12 eV, except that a state with a trapped or a widely spread carrier kept one, and takes that change from a state without it. HSE06 wasn't run in that cell, and its energies at those charges are given the same changes. A still larger cell might move a level by up to as much again, either way. Any other charge takes the change of the nearest one that was repeated without a trapped carrier. Where its own hole is spread and not trapped, that state takes the change of the one without it.", "As the Fermi level rises through the gap, the defect's charge goes from +1 to 0, then −1. (+1/0) lies 0.10 eV above the valence-band top and 1.24 eV below the conduction-band bottom. (0/−1) lies 0.57 eV above the valence-band top and 0.77 eV below the conduction-band bottom.", "Counting from the valence-band top, the study from r²SCAN+rVV10's energies, in HSE06's gap of 1.33 eV on r²SCAN's structure, has (+1/0) at 0.20 eV; (0/−1) at 0.67 eV.", "At a charge of −1, it has 2 As at 3.01 to 3.07 Å, 2 Sb at 3.20 Å and 2 Al at 3.58 Å, where Al had 2 As at 2.50 Å and 2 Sb at 2.62 Å, and lies 0.9 Å off the site, and one As atom has moved 1.3 Å away from the defect's site. At a charge of 0, with one unpaired electron and 47% of the atoms' spin on one Sb, it has 2 As at 3.01 to 3.07 Å, 2 Sb at 3.22 to 3.28 Å and 2 Al at 3.56 to 3.61 Å, where Al had 2 As at 2.50 Å and 2 Sb at 2.62 Å, and lies 0.8 Å off the site, and one As atom has moved 0.9 Å away from the defect's site. At a charge of +1, it has 2 Sb at 3.13 Å, 2 As at 3.17 to 3.21 Å and 4 Al at 3.77 Å, where Al had 2 As at 2.50 Å and 2 Sb at 2.62 Å, and lies 1.1 Å off the site, and 2 Sb atoms have moved 1.0 Å away from the defect's site, and two Sb have formed a bond of 3.33 Å.", "The defect's own relaxation in HSE06 gained 0.02 eV at +1, 0.01 eV at 0 and 0.02 eV at −1.", "At a charge of 0 the defect can capture an electron from the conduction-band bottom, which frees 0.77 eV. The atoms then move, by 13.3 amu^½ Å in mass-weighted distance, and give 0.32 eV to phonons, so the emission peaks at 0.45 eV. Of that relaxation, 0.03 eV is the correction for the cell's size, mostly for the ions' polarisation beyond it. The motion and its forces are only those within the cell. By the forces that set off that motion, the phonons' mean energy is 22 meV. That makes the band 0.20 eV wide at half its height in the cold, and 0.31 eV at 300 K. The two states' parabolas cross 0.16 eV up, which is the classical barrier to capture without light. Any error in HSE06's gap passes into these energies. Stiff modes rule the phonons' mean energy, and far softer ones the atoms' motion, so that Huang–Rhys factor can't be trusted. This hybrid's light, as it's calculated here, wasn't checked against measurement.", "The level (+1/0) lies so near the valence-band top that the charge +1 may not be stable.", "The search can miss holes that are trapped on separate anions, and the hybrid was given a further start for them only where its notes say so, on one choice of atoms. So a state with several holes may lie lower than any here, by some tenths of an eV or more, which would move or add levels on the valence band's side."], "on DD-RSH-CAM": ["Our DFT code then relaxed the perfect cell and five of the defect's structures in DD-RSH-CAM, on the same lattice but without dispersion forces. The perfect cell's atoms moved by up to 0.01 Å, which gained 0.00 eV, and the defect's structures were given the same moves beforehand. The valence-band top and the gap of 1.42 eV are DD-RSH-CAM's by our DFT code for the crystal's own cell, whose atoms were relaxed likewise, but on a k-mesh and with its symmetry kept. That widened the gap by 0.01 eV. DD-RSH-CAM's share of exact exchange falls from 100% at short range to 11% at long range, which is the inverse of the crystal's electronic permittivity, and is half way between at 0.4 Å.", "At each structure's end our DFT code searched for a lower electronic state, with the net spin free. The atoms were held in that search, so it can miss a state that is lower only once they have moved. For the states that count it found none more than 0.03 eV lower.", "At a charge of +1 the defect was also relaxed from this hybrid's state at a charge of 0, with a further hole put on another Sb nearby, which gave no clearly lower state with that hole trapped.", "With r²SCAN+rVV10, VASP also relaxed the states that are stable or nearly so in a larger supercell, of 96 atoms whose images lie 14.5 Å apart, and corrected them likewise. That changed their energies by +0.47 eV at +1, +0.15 eV at 0 and +0.13 eV at −1. In that cell they and the perfect crystal were last relaxed with four k-points in place of one, which by itself changed their energies by up to 0.12 eV, except that a state with a trapped or a widely spread carrier kept one, and takes that change from a state without it. DD-RSH-CAM wasn't run in that cell, and its energies at those charges are given the same changes. A still larger cell might move a level by up to as much again, either way. Any other charge takes the change of the nearest one that was repeated without a trapped carrier. Where its own hole is spread and not trapped, that state takes the change of the one without it.", "As the Fermi level rises through the gap, the defect's charge goes from +1 to 0, then −1. (+1/0) lies 0.20 eV above the valence-band top and 1.22 eV below the conduction-band bottom. (0/−1) lies 0.62 eV above the valence-band top and 0.80 eV below the conduction-band bottom.", "Counting from the valence-band top, the study from r²SCAN+rVV10's energies, in HSE06's gap of 1.3 eV, has (+1/0) at 0.20 eV; (0/−1) at 0.67 eV. That puts (+1/0) 1.13 eV and (0/−1) 0.66 eV below HSE06's conduction-band bottom.", "At a charge of −1, it has 2 As at 3.01 to 3.07 Å, 2 Sb at 3.20 Å and 2 Al at 3.56 to 3.59 Å, where Al had 2 As at 2.50 Å and 2 Sb at 2.62 Å, and lies 0.9 Å off the site, and one As atom has moved 1.3 Å away from the defect's site. At a charge of 0, with one unpaired electron and 46% of the atoms' spin on one Sb, it has 2 As at 3.02 to 3.07 Å, 2 Sb at 3.21 to 3.28 Å and 2 Al at 3.55 to 3.59 Å, where Al had 2 As at 2.50 Å and 2 Sb at 2.62 Å, and lies 0.8 Å off the site, and one As atom has moved 0.9 Å away from the defect's site. At a charge of +1, it has 2 Sb at 3.14 Å, 2 As at 3.17 to 3.21 Å and 4 Al at 3.75 Å, where Al had 2 As at 2.50 Å and 2 Sb at 2.62 Å, and lies 1.1 Å off the site, and 2 Sb atoms have moved 1.0 Å away from the defect's site, and two Sb have formed a bond of 3.32 Å.", "The defect's own relaxation in DD-RSH-CAM gained 0.01 eV at +1, 0.01 eV at 0 and 0.01 eV at −1.", "At a charge of 0 the defect can capture an electron from the conduction-band bottom, which frees 0.80 eV. The atoms then move, by 13.5 amu^½ Å in mass-weighted distance, and give 0.31 eV to phonons, so the emission peaks at 0.49 eV. Of that relaxation, 0.03 eV is the correction for the cell's size, mostly for the ions' polarisation beyond it. The motion and its forces are only those within the cell. By the forces that set off that motion, the phonons' mean energy is 21 meV. That makes the band 0.19 eV wide at half its height in the cold, and 0.31 eV at 300 K. The two states' parabolas cross 0.19 eV up, which is the classical barrier to capture without light. Any error in DD-RSH-CAM's gap passes into these energies. Stiff modes rule the phonons' mean energy, and far softer ones the atoms' motion, so that Huang–Rhys factor can't be trusted. This hybrid's light, as it's calculated here, wasn't checked against measurement.", "The search can miss holes that are trapped on separate anions, and the hybrid was given a further start for them only where its notes say so, on one choice of atoms. So a state with several holes may lie lower than any here, by some tenths of an eV or more, which would move or add levels on the valence band's side."]}, "run_times": ["HSE06 single point, with a search for lower states, in our DFT code, 2 runs (48 atoms): 60 to 80 s each on 8 vCPUs (AMD EPYC).", "HSE06 relaxation, with a search for lower states, in our DFT code, 6 runs (48 atoms): 55 to 498 s each on 8 vCPUs (AMD EPYC, Intel Xeon).", "HSE06 band edges of the host in our DFT code (4 atoms): 5 s on 16 vCPUs (AMD EPYC).", "HSE06 relaxation of the host's own cell in our DFT code (4 atoms): 9 s on 8 vCPUs (AMD EPYC).", "HSE06 band edges of the host in our DFT code (4 atoms): 7 s on 8 vCPUs (AMD EPYC).", "DD-RSH-CAM single point, with a search for lower states, in our DFT code, 2 runs (48 atoms): 83 to 116 s each on 8 vCPUs (AMD EPYC).", "DD-RSH-CAM relaxation, with a search for lower states, in our DFT code, 6 runs (48 atoms): 111 to 604 s each on 8 vCPUs (AMD EPYC, Intel Xeon).", "DD-RSH-CAM band edges of the host in our DFT code (4 atoms): 6 s on 16 vCPUs (AMD EPYC).", "DD-RSH-CAM relaxation of the host's own cell in our DFT code (4 atoms): 16 s on 8 vCPUs (Intel Xeon).", "DD-RSH-CAM band edges of the host in our DFT code (4 atoms): 11 s on 8 vCPUs (AMD EPYC).", "HSE06 single point of a reference in our DFT code, 2 runs (1 atoms): 9 to 11 s each on 8 vCPUs (AMD EPYC).", "r²SCAN+rVV10 single point, with a search for lower states, in our DFT code, 4 runs (48 atoms): 30 to 73 s each on 8 vCPUs (AMD EPYC, Intel Xeon).", "r²SCAN+rVV10 single point of a reference in our DFT code, 2 runs (1 atoms): 4 s each on 8 vCPUs (AMD EPYC).", "G₀W₀ of the host in our DFT code (4 atoms): 9 s on 16 vCPUs (AMD EPYC).", "G₀W₀ of a doped supercell in our DFT code, 2 runs (48 atoms): 67 to 71 s each on 16 vCPUs (AMD EPYC, Intel Xeon)."]}